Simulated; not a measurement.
{"material": "amorphous SiO₂/largely crystalline HfO₂ with an oxide layer of Te, at 10.9×10¹⁴ cations/cm²", "family": "thinner and thicker dipole layers between amorphous silica and largely crystalline hafnia", "design": {"dopant": "Te", "codopant": null, "share": 50, "cations": 12}, "added_cations_1e14_per_cm2": {"Te": 10.88}, "method": "Learned potentials made this structure. NEP89 quenched the two films, and PET-MAD relaxed them, and then, with every mass set to 25 u, melted the middle of the stack at 5000 K, held it at 3200 K for 4.5 ps, cooled it to 1400 K in 9 ps and then to 100 K, and relaxed it. r²SCAN at 500 eV (PAW, Γ point, dipole correction) then relaxed it for up to 12 steps, towards 0.12 eV/Å. Atoms tagged 0 stayed where the potentials put them, and those tagged 2 moved as one body. The undoped stacks' and crystalline oxides' values were calculated beforehand in the DFT code, with the same PAW files. A threshold shift is the vacuum step of a blank, which is the same stack with a layer of HfO₂, less this stack's. The blank's layer has as many cations as this one. What HSE06 adds to the blank is taken from a blank with eight. No cell was tested for whether bonds still join the silica to the hafnia.", "check_against_measurements": "At this dose the method failed its check. With La, Al and Y, mean shifts from the blank were 0.37 V off, where predicting no shift gives 0.29, though the three came out in the measured order. From the stack with no layer, which wasn't the check's zero, they were 0.20 V off. The measured values were interpolated or scaled from other doses, and the other elements and quantities are unchecked at this one. No measured shift was compared for Te.", "limits": "There is no silicon channel, gate metal or fixed charge, and the layer was put at the interface by hand. The potentials have no explicit long-range electrostatics. PET-MAD's energies favour large dipoles more than r²SCAN's do, so it probably exaggerates differences between layers. The slab's free faces can set its gap. The melt's height is fixed by an assumed volume for each oxide, which the added thickness mostly repeats.", "note": "This is one small glass. Its step scatters from glass to glass by 0.6 to 1.2 V, depending on the layer, so only the mean of many is a prediction. A state's shares are as the DFT code divides it among the atoms, and another division would give other shares.", "zero_of_the_shifts": "The blank only adds HfO₂ to HfO₂, which should shift nothing, yet its vacuum step lies 0.41 ± 0.05 V from that of the stack with no layer, for an unknown cause. So the zero of these shifts is unsure by about that much, and those from the blank were mostly more negative than the measured ones.", "threshold_shift_of_all_cells_V": {"mean": -0.941, "standard_error": 0.08, "cells": 128, "mean_from_the_stack_with_no_layer": -0.531}, "r2SCAN": {"vacuum_step_hafnia_less_silica_eV": -1.113, "slab_gap_eV": 3.289, "highest_filled_state_shares": {"Si": 0.0, "O": 0.77, "Hf": 0.05, "Te": 0.18}, "lowest_empty_state_shares": {"Si": 0.01, "O": 0.46, "Hf": 0.01, "Te": 0.52}, "threshold_shift_V": -0.511, "largest_force_left_eV_per_angstrom": 0.234, "dopants": {"Te": {"effective_coordination_number": 3.31, "oxygen_bond_angstrom": 1.928, "share_of_its_oxygens_on_Si": 0.26, "share_of_its_oxygens_on_Hf": 0.51}}, "Si_O_Si_bridges": 43, "oxygens_on_one_Si": 11, "O_O_bonds": 0}, "structure_from_the_learned_potentials": {"cell_angstrom": [10.5, 10.5, 32.0], "elements": "Si Si O O O O Si Si O Si Si Si O O Si O O O O O Si Si Si O Si Si O O Si Si O Si O O O O O Si Si O O O O O O O O O O O Si O Si O O O Si O O O Si O O O O O O O O Si Si O O O O O Hf Hf Hf O O O Hf O O O O O Hf O Hf O Hf O O O O Hf O O Hf O Hf Hf Hf O O Hf Hf O Hf O O O O O Hf O O O O O Hf Hf Hf O Hf O Hf O O O O O O Hf O O O O O Hf O Hf O O O O Te Te O Te Te O O O O O O Te O O O O Te Te O O O Te O Te O Te O Te O Te O O", "tags": "111011101000100000101010100111110001000011100110010010100101111001100101112111111212122221212121122212221112112222121112212121122211112222221121111111111111111111111111111111111111", "positions_angstrom": [[4.307, 1.061, 14.789], [8.137, 1.056, 9.318], [1.512, 6.49, 10.165], [2.651, 1.291, 7.341], [0.993, 6.83, 12.651], [0.381, 9.036, 11.455], [1.957, 7.008, 13.92], [8.625, 1.405, 6.231], [9.563, 6.883, 10.891], [2.862, 2.906, 7.271], [1.826, 6.92, 8.624], [10.411, 3.842, 6.182], [3.402, 7.56, 13.427], [6.499, 3.457, 7.504], [7.624, 4.631, 7.549], [4.256, 3.054, 6.35], [7.015, 5.874, 6.725], [8.949, 10.359, 5.809], [4.968, 6.695, 11.456], [7.37, 8.236, 5.683], [0.214, 0.116, 10.956], [3.783, 0.12, 7.378], [2.848, 3.436, 10.324], [3.461, 9.398, 6.347], [8.027, 6.974, 11.398], [7.291, 8.768, 8.889], [8.755, 1.414, 7.874], [5.895, 4.101, 10.671], [0.528, 7.379, 11.207], [7.614, 4.04, 10.49], [0.356, 3.799, 13.095], [4.254, 7.99, 12.103], [2.096, 7.242, 5.478], [6.136, 8.044, 7.999], [7.091, 1.838, 5.745], [3.644, 3.609, 18.907], [9.135, 4.276, 7.094], [0.604, 6.722, 5.965], [6.324, 7.329, 6.536], [3.176, 3.6, 8.73], [3.642, 2.113, 10.841], [1.26, 3.313, 10.628], [7.44, 2.341, 9.978], [7.843, 4.937, 9.112], [9.776, 2.42, 5.599], [7.351, 7.958, 10.283], [1.575, 8.552, 8.948], [1.421, 3.504, 6.764], [3.222, 7.095, 7.801], [9.155, 3.566, 11.143], [3.409, 7.758, 6.323], [8.639, 8.682, 7.93], [4.97, 5.056, 11.571], [4.869, 7.239, 5.814], [6.185, 2.159, 12.588], [10.0, 7.893, 5.7], [8.78, 8.806, 6.282], [1.645, 0.295, 10.196], [7.026, 10.352, 9.137], [3.436, 4.685, 11.159], [0.045, 3.0, 11.678], [5.102, 4.769, 13.21], [0.135, 1.372, 12.021], [5.224, 0.85, 7.154], [3.758, 9.966, 8.839], [8.822, 7.557, 20.986], [3.289, 8.797, 11.072], [0.204, 5.249, 5.345], [0.657, 6.54, 7.582], [2.553, 9.518, 9.785], [5.748, 2.313, 6.632], [9.366, 0.308, 10.108], [6.166, 0.375, 20.929], [5.688, 0.183, 18.019], [7.928, 2.472, 26.65], [0.667, 5.979, 22.95], [9.929, 0.889, 19.063], [5.04, 4.487, 22.466], [5.098, 7.573, 22.49], [0.417, 0.072, 15.69], [6.289, 9.436, 23.031], [2.678, 5.977, 26.644], [10.439, 7.819, 22.388], [10.37, 2.475, 26.593], [8.402, 4.908, 18.303], [7.93, 5.971, 26.645], [2.671, 9.476, 26.647], [10.323, 7.728, 24.636], [9.074, 7.724, 26.223], [6.156, 2.392, 22.853], [6.488, 9.472, 25.122], [8.642, 3.448, 22.418], [9.075, 0.721, 26.225], [6.17, 2.856, 18.05], [7.601, 4.219, 24.833], [1.1, 9.474, 22.941], [3.255, 0.91, 21.459], [3.822, 0.723, 26.223], [5.074, 0.722, 24.638], [7.603, 0.72, 24.837], [2.636, 2.526, 20.233], [5.074, 7.721, 24.636], [3.822, 7.725, 26.22], [3.824, 4.224, 26.224], [10.386, 0.6, 22.542], [0.841, 7.9, 20.599], [3.912, 6.071, 22.144], [1.238, 5.977, 25.117], [7.643, 9.416, 21.331], [3.736, 3.268, 21.665], [6.488, 5.971, 25.122], [7.602, 7.723, 24.835], [5.074, 4.222, 24.64], [10.325, 0.723, 24.637], [6.357, 7.71, 20.882], [10.371, 5.976, 26.59], [7.427, 6.123, 20.047], [8.014, 7.436, 18.417], [1.047, 3.754, 20.63], [2.352, 7.727, 24.828], [2.353, 0.726, 24.831], [8.544, 0.969, 21.716], [6.487, 2.469, 25.123], [9.996, 8.181, 19.186], [1.235, 9.476, 25.118], [5.792, 5.69, 18.643], [5.003, 0.504, 22.466], [10.366, 9.476, 26.592], [1.238, 2.475, 25.12], [2.677, 2.476, 26.648], [0.829, 2.426, 23.006], [3.903, 9.198, 22.072], [9.456, 5.213, 20.588], [8.388, 1.047, 17.664], [5.113, 9.472, 26.59], [9.075, 4.22, 26.22], [5.119, 2.472, 26.596], [5.12, 5.976, 26.596], [7.923, 9.472, 26.655], [2.353, 4.225, 24.833], [6.34, 6.048, 23.109], [10.478, 4.166, 22.394], [10.324, 4.221, 24.634], [1.858, 0.409, 17.161], [5.052, 2.559, 15.017], [1.255, 8.012, 14.978], [4.24, 8.827, 19.512], [3.155, 9.264, 17.023], [8.716, 6.37, 16.916], [10.182, 9.204, 14.674], [2.902, 0.711, 19.025], [6.754, 1.372, 16.911], [6.718, 8.784, 14.076], [3.054, 1.242, 15.776], [5.435, 9.043, 12.586], [9.211, 2.735, 19.655], [0.69, 0.856, 20.7], [8.788, 9.779, 19.674], [7.878, 7.709, 12.865], [6.377, 3.748, 14.196], [6.336, 4.768, 15.781], [3.819, 0.911, 13.223], [9.086, 8.35, 15.943], [7.881, 10.19, 14.024], [4.999, 1.089, 11.688], [7.447, 2.539, 21.254], [10.0, 4.776, 15.598], [0.801, 1.924, 17.986], [2.137, 5.524, 14.609], [2.708, 9.791, 20.487], [0.52, 9.724, 18.336], [10.19, 4.271, 19.089], [9.114, 9.363, 22.71], [0.984, 3.997, 14.871], [6.5, 4.566, 21.012], [4.935, 4.355, 17.656], [5.313, 10.351, 15.189], [4.828, 8.951, 17.723], [10.385, 6.679, 17.804], [7.577, 5.443, 11.594]]}, "structure_after_r2SCAN": {"cell_angstrom": [10.5, 10.5, 32.0], "elements": "Si Si O O O O Si Si O Si Si Si O O Si O O O O O Si Si Si O Si Si O O Si Si O Si O O O O O Si Si O O O O O O O O O O O Si O Si O O O Si O O O Si O O O O O O O O Si Si O O O O O Hf Hf Hf O O O Hf O O O O O Hf O Hf O Hf O O O O Hf O O Hf O Hf Hf Hf O O Hf Hf O Hf O O O O O Hf O O O O O Hf Hf Hf O Hf O Hf O O O O O O Hf O O O O O Hf O Hf O O O O Te Te O Te Te O O O O O O Te O O O O Te Te O O O Te O Te O Te O Te O Te O O", "tags": "111011101000100000101010100111110001000011100110010010100101111001100101112111111212122221212121122212221112112222121112212121122211112222221121111111111111111111111111111111111111", "positions_angstrom": [[4.432, 0.95, 14.736], [8.156, 1.035, 9.313], [1.576, 6.457, 10.158], [2.651, 1.291, 7.341], [0.967, 6.762, 12.624], [0.37, 8.972, 11.433], [1.97, 6.898, 13.872], [8.625, 1.405, 6.231], [9.604, 6.814, 10.763], [2.862, 2.906, 7.271], [1.826, 6.92, 8.624], [10.411, 3.842, 6.182], [3.411, 7.446, 13.373], [6.499, 3.457, 7.504], [7.624, 4.631, 7.549], [4.256, 3.054, 6.35], [7.015, 5.874, 6.725], [8.949, 10.359, 5.809], [4.952, 6.59, 11.407], [7.37, 8.236, 5.683], [0.213, 0.054, 10.951], [3.783, 0.12, 7.378], [2.886, 3.33, 10.319], [3.461, 9.398, 6.347], [8.086, 6.902, 11.315], [7.291, 8.768, 8.889], [8.755, 1.414, 7.874], [5.922, 4.065, 10.649], [0.544, 7.322, 11.174], [7.64, 4.002, 10.467], [0.372, 3.727, 13.059], [4.27, 7.895, 12.067], [2.096, 7.242, 5.478], [6.136, 8.044, 7.999], [7.091, 1.838, 5.745], [3.976, 3.327, 18.837], [9.135, 4.276, 7.094], [0.604, 6.722, 5.965], [6.324, 7.329, 6.536], [3.176, 3.6, 8.73], [3.738, 2.001, 10.741], [1.303, 3.166, 10.613], [7.458, 2.32, 9.959], [7.843, 4.937, 9.112], [9.776, 2.42, 5.599], [7.369, 7.929, 10.264], [1.567, 8.543, 8.947], [1.421, 3.504, 6.764], [3.222, 7.095, 7.801], [9.193, 3.511, 11.098], [3.409, 7.758, 6.323], [8.639, 8.682, 7.93], [4.979, 4.962, 11.58], [4.869, 7.239, 5.814], [6.234, 2.124, 12.475], [10.0, 7.893, 5.7], [8.78, 8.806, 6.282], [1.657, 0.249, 10.227], [7.026, 10.352, 9.137], [3.444, 4.533, 11.234], [0.063, 2.916, 11.65], [5.185, 4.671, 13.208], [0.112, 1.295, 12.028], [5.224, 0.85, 7.154], [3.758, 9.966, 8.839], [9.159, 7.224, 20.874], [3.318, 8.739, 11.049], [0.204, 5.249, 5.345], [0.657, 6.54, 7.582], [2.568, 9.487, 9.788], [5.748, 2.313, 6.632], [9.383, 0.269, 10.078], [6.568, 0.036, 20.782], [5.902, 0.178, 17.763], [8.305, 2.136, 26.486], [1.032, 5.657, 22.781], [10.165, 0.579, 19.115], [5.407, 4.123, 22.319], [5.463, 7.217, 22.347], [0.502, -0.031, 15.62], [6.657, 9.091, 22.871], [3.055, 5.641, 26.48], [10.8, 7.496, 22.218], [10.747, 2.139, 26.429], [8.79, 4.596, 18.099], [8.307, 5.635, 26.481], [3.049, 9.14, 26.483], [10.701, 7.392, 24.472], [9.452, 7.388, 26.059], [6.566, 2.032, 22.681], [6.865, 9.136, 24.958], [9.032, 3.031, 22.27], [9.453, 0.385, 26.061], [6.484, 2.737, 17.912], [7.978, 3.883, 24.669], [1.468, 9.149, 22.783], [3.7, 0.513, 21.19], [4.199, 0.387, 26.059], [5.451, 0.386, 24.474], [7.98, 0.384, 24.673], [2.967, 2.176, 20.125], [5.452, 7.385, 24.472], [4.199, 7.389, 26.056], [4.201, 3.888, 26.06], [10.789, 0.271, 22.382], [1.162, 7.581, 20.426], [4.284, 5.7, 22.025], [1.616, 5.641, 24.953], [8.001, 9.06, 21.164], [4.095, 2.865, 21.591], [6.865, 5.635, 24.958], [7.979, 7.387, 24.671], [5.451, 3.886, 24.476], [10.702, 0.387, 24.473], [6.701, 7.37, 20.734], [10.748, 5.64, 26.426], [7.773, 5.814, 19.926], [8.366, 7.069, 18.291], [1.404, 3.459, 20.488], [2.729, 7.391, 24.664], [2.73, 0.39, 24.667], [9.055, 0.635, 21.25], [6.864, 2.133, 24.959], [10.348, 7.866, 18.999], [1.613, 9.141, 24.954], [6.106, 5.426, 18.581], [5.387, 0.165, 22.287], [10.743, 9.141, 26.428], [1.616, 2.139, 24.956], [3.054, 2.14, 26.484], [1.22, 2.108, 22.842], [4.333, 8.823, 21.773], [9.809, 4.909, 20.432], [8.601, 0.853, 17.723], [5.49, 9.136, 26.426], [9.452, 3.884, 26.056], [5.496, 2.136, 26.432], [5.498, 5.64, 26.432], [8.3, 9.136, 26.491], [2.73, 3.889, 24.669], [6.733, 5.699, 22.935], [10.843, 3.846, 22.237], [10.702, 3.885, 24.47], [2.009, 0.234, 17.04], [5.284, 2.378, 14.967], [1.302, 7.92, 14.934], [4.763, 8.714, 19.125], [3.328, 9.104, 16.846], [9.033, 6.036, 16.774], [10.27, 9.108, 14.599], [3.22, 0.472, 18.807], [7.118, 1.309, 16.794], [6.832, 8.627, 13.976], [3.151, 1.174, 15.667], [5.482, 8.896, 12.552], [9.547, 2.513, 19.535], [1.128, 0.571, 20.571], [9.068, 9.368, 19.452], [8.008, 7.623, 12.788], [6.521, 3.627, 14.086], [6.558, 4.604, 15.68], [3.959, 0.819, 13.162], [9.137, 8.23, 15.785], [7.842, 10.123, 13.843], [5.089, 0.993, 11.609], [7.823, 2.235, 21.058], [10.277, 4.276, 15.715], [1.013, 1.696, 17.979], [2.147, 5.42, 14.55], [3.22, 9.439, 20.147], [0.786, 9.481, 18.213], [10.581, 3.965, 18.944], [9.482, 9.086, 22.538], [1.221, 3.748, 14.743], [6.888, 4.194, 20.861], [5.179, 4.168, 17.595], [5.346, 10.17, 15.182], [5.12, 8.973, 17.254], [10.726, 6.455, 17.528], [7.637, 5.381, 11.576]]}, "run_times": ["melt and quench of 2 cells with the learned potential PET-MAD, 64 runs (180 atoms): 2,871 to 10,060 s each on 4 vCPUs (AMD EPYC, Intel Xeon).", "r²SCAN relaxation, 128 runs (180 atoms): 181 to 1,734 s each on 16 vCPUs (AMD EPYC, Intel Xeon).", "HSE06 single point, 4 runs (180 atoms): 1,315 to 2,470 s each on 16 vCPUs (Intel Xeon)."]}